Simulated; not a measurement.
{"formula": "Cr4Zr3NbF24", "space_group": "Pm", "property": "a calculation that gave no result", "of": {"calculation": "a switching path"}, "method": {"name": "a switching path, for the crystal as relaxed in r²SCAN+U (U = 1 eV on Cr)", "program": "The DFT code for the ground state"}, "notes": ["The remaining notes are on the crystal's structure and ground state.", "r²SCAN+U can choose the wrong magnetic order, or give one to a crystal that really has none."], "caution": "The crystal's structure or ground state is in some doubt; see the notes after the results.", "structure": {"cell": {"a": 5.832, "b": 8.054, "c": 11.635, "beta": 90.07}, "sites": [["Cr", "1a", 0, 0, 0], ["Cr", "1a", 0.0078, 0, 0.4993], ["Cr", "1b", 0.4998, 0.5, 0.2488], ["Cr", "1b", 0.5097, 0.5, 0.7526], ["Zr", "1a", 0.4786, 0, 0.2453], ["Zr", "1a", 0.5298, 0, 0.7526], ["Zr", "1b", 0.0296, 0.5, 0.4993], ["Nb", "1b", 0.9793, 0.5, 0.0044], ["F", "1a", 0.1925, 0, 0.1423], ["F", "1a", 0.2543, 0, 0.3805], ["F", "1a", 0.2715, 0, 0.6438], ["F", "1a", 0.3316, 0, 0.8894], ["F", "1a", 0.7396, 0, 0.3531], ["F", "1a", 0.6697, 0, 0.1067], ["F", "1a", 0.7574, 0, 0.6175], ["F", "1a", 0.8137, 0, 0.856], ["F", "1b", 0.1581, 0.5, 0.1429], ["F", "1b", 0.2053, 0.5, 0.8837], ["F", "1b", 0.3016, 0.5, 0.3882], ["F", "1b", 0.2715, 0.5, 0.6278], ["F", "1b", 0.7025, 0.5, 0.1112], ["F", "1b", 0.7437, 0.5, 0.8775], ["F", "1b", 0.8162, 0.5, 0.3676], ["F", "1b", 0.7839, 0.5, 0.6149], ["F", "2c", 0.0245, 0.2487, 0.5003], ["F", "2c", 0.4812, 0.2521, 0.2466], ["F", "2c", 0.5246, 0.252, 0.7514], ["F", "2c", 0.9824, 0.2489, 0.0026]], "relaxed_in": "r²SCAN+U (U = 1 eV on Cr)", "starting_structure": "a calculated one from the Materials Project"}, "ground_state": {"method": "r²SCAN+U", "program": "dft", "energy_above_hull_meV_per_atom": 43, "magnetic_order": "antiferromagnetic"}, "notes_on_the_results": {"notes": ["The polarisation would be the change from a reference, a non-polar structure halfway to the reversed crystal, and each one that DFT was given couldn't be relaxed, or changed too far as it relaxed. The search found only far references, which take a large shear, or a shift of over 1.2 Å for some atom or 0.56 Å as a root mean square. A real crystal may well not switch by so long a route. Of six far references that were found, DFT was given only the one that a learned potential, PET-OMat, chose after relaxing each itself. No value here is the potential's.", "The remaining notes are on the crystal's structure and ground state.", "The lowest calculated mixture of competing phases rests on the fitted energy of Cr, with which that metal's compounds are usually off by 0.1 eV for each of its atoms, and seldom by over 0.3. Alloys and other metal-rich compounds of Cr are left out in r²SCAN+U, and one of them might lower the mixture.", "The crystal has moments on Nb, which has no U, and in our tests on such compounds the gap in r²SCAN+U was typically a third of HSE06's."]}, "run_times": {"this_calculation": ["The learned potential PET-OMat, screening of polarisation-switching paths (64 atoms, 6 paths): 4.6 min on 4 vCPUs (AMD EPYC).", "r²SCAN+U relaxation, unconverged, 2 runs (64 atoms, 16 k-points, spin-polarised, 40 steps): 11 to 13 min each on 16 vCPUs (AMD EPYC).", "r²SCAN+U relaxation, 2 runs (64 atoms, 16 k-points, spin-polarised, 7 steps): 2.5 min each on 16 vCPUs (AMD EPYC).", "r²SCAN+U single point, 2 runs (64 atoms, 48 k-points, spin-polarised): 97 s to 1.7 min each on 16 vCPUs (AMD EPYC).", "Together these used 9.0 vCPU-hours."]}}